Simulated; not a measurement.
{"formula": "HgTaS2", "space_group": "R-3m", "property": "electric field gradients and quadrupole couplings", "method": {"name": "r²SCAN+rVV10", "program": "dft", "known_error": "These runs use's own PAW data, which differ from the ground state's."}, "notes": ["The gradients are for atoms at rest. Vzz is the tensor's principal value of largest size. A coupling is the size of eQVzz/h, for the isotope's tabulated quadrupole moment Q (Stone, IAEA, INDC(NDS)-0833, 2021).", "Spin–orbit coupling is left out, which can move the gradients at and beside Hg and Ta. In our tests it moved some heavy elements' by next to nothing, and Bi's in Bi₂Se₃ by over half.", "We haven't compared a gradient at Hg with measurement, so the known error doesn't cover it."], "caution": "Some of these results are doubtful; see the notes after them.", "values": {"sites": {"Hg": {"Vzz_1e21_V_per_m2": 7.68, "asymmetry": 0.0, "Vzz_axis": "along c", "isotope": "201Hg", "quadrupole_coupling_size_MHz": 71.9, "highest_NQR_line_MHz": 35.9}, "Ta": {"Vzz_1e21_V_per_m2": -15.3, "asymmetry": 0.0, "isotope": "181Ta", "quadrupole_coupling_size_MHz": 1173, "highest_NQR_line_MHz": 251}, "S": {"Vzz_1e21_V_per_m2": -0.13, "asymmetry": 0.0, "isotope": "33S", "quadrupole_coupling_size_MHz": 0.213, "highest_NQR_line_MHz": 0.106}}}, "structure": {"cell": {"a": 3.344, "c": 26.531}, "sites": [["Hg", "3a", 0, 0, 0], ["Ta", "3b", 0, 0, 0.5], ["S", "6c", 0, 0, 0.2245]], "relaxed_in": "r²SCAN+rVV10", "starting_structure": "a calculated one from the Materials Project"}, "ground_state": {"method": "r²SCAN+rVV10", "program": "dft", "energy_above_hull_meV_per_atom": 54, "magnetic_order": "none"}, "notes_on_the_results": {"notes": ["At Ta and S, a coarser mesh of k-points may change the gradient by up to a quarter, or by 0.04 × 10²¹ V/m² where it is small.", "The remaining notes are on the crystal's structure and ground state.", "The crystal lies 54 meV per atom above another structure of this formula, one from Alexandria in space group C2."]}, "run_times": {"this_property": ["r²SCAN+rVV10 single point with electric field gradients (4 atoms, 12,250 k-points): 72 s on 4 vCPUs (Intel Xeon).", "r²SCAN+rVV10 single point with electric field gradients on a coarser k-mesh as a check (4 atoms, 5,488 k-points): 28 s on 4 vCPUs (Intel Xeon).", "Together these used 6.7 vCPU-minutes."]}}